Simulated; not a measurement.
{"formula": "BaCd2CoF8", "space_group": "P2/m", "property": "relaxed structure and formation energy", "method": {"name": "r²SCAN+U (U = 2.3 eV on Co)", "program": "dft", "known_error": "On oxides and halides with a U in our tests, it missed measured formation enthalpies by 0.03 eV per atom and volumes by 1% on average. Its competing phases and elements may have used any of our builds. Put on one zero, their energies agreed within 0.13 meV per atom in nine of ten, but about one magnetic run in fifty ended in another state."}, "notes": ["The hull is built from a list of measured and predicted phases of these elements, in the same method. Most of those were relaxed by a learned potential and then loosely by DFT, which in a few left the potential's cell as it was.", "The energies of the metals with a U, and of O₂, F₂ and Cl₂, each have a shift that is fitted to measured formation enthalpies.", "In our tests on fluorides of Cr and Co, the method favoured the metal's higher valence by about 0.2 eV per metal atom, which bears on the energy above the hull.", "A label such as F1 counts that element's sites, in the structure's order.", "The formation energy is relative to bcc Ba, hcp Cd, Co's fitted energy and F₂'s fitted energy.", "Our list of phases has no other structure of this formula, so none was compared.", "In our tests on five chlorides and bromides, the gap in r²SCAN with a U was up to 1.5 eV too narrow. We have tested no fluoride, whose gap may be several eV too narrow.", "r²SCAN+U can choose the wrong magnetic order, or give one to a crystal that really has none."], "caution": "Some of these results are doubtful; see the notes after them.", "values": {"formation_energy_eV_per_atom": -2.808, "energy_above_hull_meV_per_atom": 94, "band_gap_eV": 2.71, "gap_is_direct": false, "least_direct_gap_eV": 2.95, "density_g_per_cm3": 5.3, "volume_Å3_per_atom": 14.96, "magnetic_order": "ferromagnetic", "kind_of_order_is_decided_in_this_method": false, "net_moment_μB_per_formula_unit": 3.0, "dimensions_of_bonding": 3, "is_polar": false, "nearest_neighbours_Å": {"Co–F": 2.06, "Cd–F": 2.2, "Ba–F": 2.57}, "neighbours": {"Ba": "8 F (6 at 2.57 and 2 at 2.84 Å)", "Cd": "6 F (2 at 2.20, 2 at 2.27 and 2 at 2.33 Å)", "Co": "6 F (4 at 2.06 and 2 at 2.11 Å) [CoF₆ octahedron, angles 79 to 101°]", "F1": "2 Cd at 2.33 Å (115° apart) and 2 Ba at 2.57 and 2.84 Å", "F2": "1 Co at 2.11 Å and 2 Cd at 2.27 Å", "F3": "1 Co at 2.06 Å, 1 Cd at 2.20 Å (Co–F–Cd 131°) and 1 Ba at 2.57 Å"}, "shortest_distances_of_other_pairs_Å": {"Cd–Cd": 3.38, "Ba–Co": 3.66, "Cd–Co": 3.89}, "lowest_mixture_of_other_formulas": [{"formula": "CdF2", "space_group": "Fm-3m", "share_of_atoms": 0.5, "formation_energy_eV_per_atom": -2.509, "structure_is_from": "the Materials Project"}, {"formula": "Ba2Co3F10", "space_group": "C2/m", "share_of_atoms": 0.417, "formation_energy_eV_per_atom": -3.114, "structure_is_from": "Alexandria"}, {"formula": "BaF2", "space_group": "Fm-3m", "share_of_atoms": 0.083, "formation_energy_eV_per_atom": -4.197, "structure_is_from": "the Materials Project"}], "energy_above_that_mixture_meV_per_atom": 94}, "structure": {"cell": {"a": 4.598, "b": 7.321, "c": 5.335, "beta": 90.71}, "sites": [["Ba", "1a", 0, 0, 0], ["Cd", "2l", 0.5, 0.2688, 0.5], ["Co", "1b", 0, 0.5, 0], ["F", "2m", 0.4614, 0, 0.7323], ["F", "2n", 0.3518, 0.5, 0.7512], ["F", "4o", 0.1241, 0.2944, 0.2417]], "relaxed_in": "r²SCAN+U (U = 2.3 eV on Co)", "before_relaxation": {"source": "a calculated one from the Alexandria database", "space_group": "P2/m", "cell": {"a": 4.889, "b": 7.357, "c": 5.388, "beta": 91.32}, "sites": [["Ba", "1a", 0, 0, 0], ["Cd", "2l", 0.5, 0.2692, 0.5], ["Co", "1b", 0, 0.5, 0], ["F", "2m", 0.4281, 0, 0.727], ["F", "2n", 0.3226, 0.5, 0.7393], ["F", "4o", 0.1515, 0.2951, 0.2274]]}}, "notes_on_the_results": {"notes": ["DFT reaches this structure both by itself and after a learned potential has taken the relaxation's first steps. No distortion of lower symmetry was looked for, except any that an order of spins or orbitals brings, so the crystal may be unstable against one.", "Another state ties with parallel spins, which are shown by convention.", "The lowest orders that were compared lie within 1 meV per magnetic atom of each other, so in this method the crystal would order only below about 10 K, if at all, unless other pairs of spins couple more strongly.", "Through its 8 F, Ba shares edges with 2 Ba, 4 Cd and 2 Co, and corners with 4 Cd. Through its 6 F, Cd shares edges with 2 Ba and 2 Cd, and corners with 2 Ba and 4 Co. Through its 6 F, Co shares edges with 2 Ba, and corners with 8 Cd.", "The magnetic order is undecided, since the lowest states are too close to rank with confidence.", "The gap depends on the order: in r²SCAN+U and on the same k-points, another state, with opposed spins and no net moment, has a gap that is 0.09 eV wider.", "Occupations of the d shells' natural orbitals, out of 1 for each spin, with U = 2.3 eV on Co: Co, majority 1.00 × 5 and minority 1.00 × 2, 0.08 × 2, 0.02.", "The electrons with a U may settle in several states, and this is the lowest that a search found in this cell.", "The band gap runs from the top of the valence bands at the zone-boundary point k = (0, 0.5, 0.5) in the minority spin to the bottom of the conduction bands at Γ in the other. The least direct gap within one spin lies at Γ. Here k is in the reciprocal axes of the conventional cell."]}, "run_times": {"relaxation_and_ground_state": ["The learned potential PET-OMat, first guess at the structure, which DFT may not use (12 atoms): 7 s on 4 vCPUs (Intel Xeon).", "r²SCAN+U single point, 20 runs: from 5 s (12 atoms, 36 k-points, light settings) to 27 s (12 atoms, 60 k-points, spin-polarised) on 4 vCPUs, summing to 5.0 min.", "r²SCAN+U single point, 2 runs (spin-polarised): 15 s (24 atoms, 112 k-points) and 16 s (12 atoms, 224 k-points) on 16 vCPUs (AMD EPYC).", "r²SCAN+U search for the lowest filling of the orbitals, 3 runs (12 atoms, spin-polarised, light settings): from 12 s (20 k-points) to 85 s (16 k-points) on 4 vCPUs (AMD EPYC), summing to 2.6 min.", "r²SCAN+U relaxation, 4 runs (12 atoms, spin-polarised): from 6 s (36 k-points, 2 steps) to 19 s (36 k-points, 7 steps) on 16 vCPUs, summing to 55 s.", "r²SCAN+U single point with band energies, 2 runs (12 atoms, 224 k-points, spin-polarised): 22 s (bands at 116 k-points) and 34 s (bands at 36 k-points) on 16 vCPUs (Intel Xeon).", "Together these used 69 vCPU-minutes."]}}